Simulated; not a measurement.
{"formula": "GdSi", "space_group": "Pnma", "property": "relaxed structure and ground state", "method": {"name": "r²SCAN", "program": "ABINIT 10.8.3", "in_general": "The crystal is relaxed with density functional theory in ABINIT, a plane-wave PAW code, using r²SCAN, a meta-GGA functional, with spin. DFT starts from a learned potential's guess (PET-MAD or PET-OMat) where that lies near the starting structure, and from the starting structure too where the guess goes far. A few collinear magnetic orders are tried wherever a moment survives, and the relaxation keeps the starting symmetry unless such an order lowers it. All this is at 0 K, for perfectly ordered crystals, without zero-point energy, spin–orbit coupling, a Hubbard U or long-range dispersion forces. ABINIT's PAW files are the JTH set, which was made with PBE."}, "caution": "Some of these results are doubtful; see the notes after them.", "values": {"volume_Å3_per_atom": 22.36, "density_g_per_cm3": 6.88, "formation_energy_eV_per_atom": -0.822, "band_gap_eV": 0.0, "magnetic_order": "ferromagnetic", "net_spin_moment_μB_per_formula_unit": 7.6, "largest_atomic_spin_moment_μB": 7.23}, "structure": {"cell": {"a": 7.971, "b": 3.886, "c": 5.776}, "sites": [["Gd", "4c", 0.1783, 0.25, 0.1149], ["Si", "4c", 0.0344, 0.25, 0.6208]], "relaxed_in": "r²SCAN", "starting_structure": "a measured one from the Crystallography Open Database", "before_relaxation": {"space_group": "Pnma", "cell": {"a": 7.973, "b": 3.858, "c": 5.753}, "sites": [["Gd", "4c", 0.1791, 0.25, 0.1143], ["Si", "4c", 0.0371, 0.25, 0.6269]]}}, "measured": ["Measured at an unlisted temperature: a = 7.973 Å, b = 3.858 Å and c = 5.753 Å (Nagaki and Simon, Acta Crystallographica C, 1990; COD 9007791). The relaxed volume is 1.1% larger. In the measured cell, the relaxed fractional coordinates put every atom within 0.05 Å of its measured place."], "notes_on_the_results": {"notes": ["Relaxed GdSi: space group Pnma, 8 atoms in the primitive cell, 22.36 Å³ per atom, 6.88 g/cm³", "Neighbours: Gd has 7 Si at 3.00 to 3.15 Å and 6 Gd (4 at 3.66 and 2 at 3.69 Å). Si has 2 Si at 2.45 Å (105° apart) and 7 Gd at 3.00 to 3.15 Å.", "Formation energy: −0.822 eV per atom, from ferromagnetic hcp Gd (space group P6_3/mmc) and Si (space group Fd-3m).", "Magnetism: undecided, since the lowest states are too close to rank with confidence. One has opposed spins and no net moment, and the results here are for another, which is ferromagnetic, with a net moment of 7.60 μB per formula unit (μ₀M = 1.980 T). The moments within atomic spheres, whose radii are about 0.4 of each atom's shortest bond and so grow with it, are Gd 7.23, Si −0.06 μB.", "This is the lowest state found from 13 collinear starts. On the structure relaxed from parallel spins, rougher runs with fewer k-points give the states these energies in meV per Gd, by the share of Gd–Gd pairs that are opposed: parallel, 0; half at 3.66 Å, none at 3.69 Å and half at 4.28 Å, +3.4; half at 3.66 Å, half at 3.69 Å and all at 4.28 Å, +4.6; half at 3.66 Å, half at 3.69 Å and none at 4.28 Å, +8.6; all at 3.66 Å, none at 3.69 Å and all at 4.28 Å, +42. With each relaxed and with the full k-points, the best other state lies 1.8 meV per Gd higher. The list leaves out further states, from +15.0 up.", "Band gap (r²SCAN): none, so it is a metal. The density of states at the Fermi level, averaged over about 0.1 eV, is 0.64 per eV per atom. Its spin polarisation is 44%, in favour of the minority spin."]}, "run_times": {"this_calculation": ["ABINIT, r²SCAN single point, 21 runs (spin-polarised): from 11 min (8 atoms, 140 k-points, light settings) to 5.3 h (16 atoms, 75 k-points, light settings) on 16 vCPUs, summing to 29 h.", "The learned potential PET-OMat, finite-difference Hessian to precondition DFT's relaxation, 4 runs: from 8 s (8 atoms) to 13 s (16 atoms) on 4 vCPUs, summing to 41 s.", "ABINIT, r²SCAN relaxation, 4 runs (spin-polarised): from 52 min (8 atoms, 108 k-points, 4 steps) to 7.5 h (16 atoms, 54 k-points, 5 steps) on 16 vCPUs (AMD EPYC), summing to 14 h.", "ABINIT, r²SCAN single point with band energies (8 atoms, 256 k-points, bands at 137 k-points, spin-polarised): 50 min on 16 vCPUs (Intel Xeon).", "Together these used 698 vCPU-hours."]}}